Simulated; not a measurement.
{"formula": "Mg8Ni2Ir", "space_group": "C2/m", "property": "optical response and colour of a metal", "method": {"name": "r²SCAN", "program": "dft", "known_error": "In our tests on 21 metals, its reflectance near 633 nm missed the measured one by 4 percentage points in the median, but by 19 to 28 in copper, TiN and AuAl₂, and in an earlier test by 38 in VN."}, "notes": ["The spectrum is that of independent particles, without local fields or spin–orbit coupling. The free electrons' damping isn't calculated, but taken as 0.1 eV. The transitions between bands are smeared by 0.1 eV, and their lifetimes, which would smooth peaks and dips, are left out.", "A reflectance is a flat surface's at normal incidence, and the colour is that of its mirror reflection in daylight. They and ε are means over polarisations. The film is free-standing and has that mean ε, and the sunlight is AM1.5G. The sphere is far smaller than the wavelength, and a value for a range is a mean over photon energy. The dip is the lowest clear local minimum from 390 to 750 nm, and its place is only rough.", "The lowest plasmon is taken as the first energy at which ε₁ rises through zero with an ε₂ under 2, or under 5 if that zero is sharp. The strongest peak of energy loss can lie far higher. Over 8 eV ε₁ often grazes zero, so the plasmon can be many eV wide, and another zero could have counted. Its energy hasn't been tested against measurement."], "values": {"unscreened_plasma_energy_of_free_electrons_eV": 4.6, "least_unscreened_plasma_energy_over_polarisations_eV": 4.07, "polarisation_of_plasmon_and_onset": "in the direction in which the crystal conducts best", "lowest_plasmon_eV": 12.88, "interband_onset_eV": null, "reflectance_percent": {"450 nm": 62, "550 nm": 56, "633 nm": 59, "650 nm": 60}, "permittivity_at_633_nm": {"ε1": -6.1, "ε2": 18}, "dip_in_reflectance": {"wavelength_nm": 550, "reflectance_percent": 56}, "interband_ε2": {"0.5 eV": 89, "0.75 eV": 60, "1 eV": 33, "1.25 eV": 22, "1.5 eV": 22, "2 eV": 17, "3 eV": 12, "5 eV": 4.2}, "plasmonic_quality_−ε1/ε2_at_633_nm": 0.34, "colour_CIELAB": {"L*": 80, "a*": 3, "b*": -4, "C*": 5}, "sunlight_absorbed_by_an_opaque_piece_percent": 34, "daylight_through_a_10_nm_film_percent": 24, "width_of_hyperbolic_range_eV": 0.0, "absorption_of_a_small_sphere_in_water_um2_per_um3": {"400 to 700 nm": 15, "700 to 1350 nm": 5.2}, "mean_interband_ε2_from_800_to_2500_nm": 41}, "structure": {"cell": {"a": 14.04, "b": 4.391, "c": 6.684, "beta": 114.44}, "sites": [["Mg", "4i", 0.1182, 0, 0.4465], ["Mg", "4i", 0.1726, 0, 0.9214], ["Mg", "4i", 0.3439, 0, 0.7845], ["Mg", "4i", 0.4652, 0, 0.257], ["Ni", "4i", 0.2936, 0, 0.3436], ["Ir", "2a", 0, 0, 0]], "relaxed_in": "r²SCAN", "starting_structure": "a calculated one from the Alexandria database"}, "ground_state": {"method": "r²SCAN", "program": "dft", "energy_above_hull_meV_per_atom": 78, "magnetic_order": "none"}, "notes_on_the_results": {"notes": ["The free electrons' plasma energy is 4.60 eV (4.9 at 17° from c, 4.8 along b and 4.1 at 41° from a). The plasmon is given for light polarised in the direction in which the crystal conducts best. With the transitions between bands, the lowest plasmon lies at 12.88 eV, where that polarisation's ε₁ rises through zero and ε₂, with the free electrons' part, is 0.57.", "For light polarised in the direction in which the crystal conducts best, the ε₂ of the transitions between bands is already over 1 at 0.3 eV, the lowest energy that is looked at, so no onset is given. A clear window, in which it stays under 1 just above the plasmon, is looked for only where the plasmon lies under 5 eV.", "At 633 nm, depending on the polarisation, the reflectance runs from 57 to 62%, a contrast of 5 points.", "The absorption of a small sphere of it in water has no strong, clear peak between 0.5 and 5 eV, but rises to 128 μm² per μm³ by 5 eV. The sphere's plasmon needs ε₁ near −3.5 and a small ε₂."]}, "run_times": {"this_property": ["r²SCAN single point with independent-particle optics (11 atoms, 360 k-points, 180-point k-mesh for the optics, 139 bands, k·p interpolation between the k-points): 34 s on 16 vCPUs (AMD EPYC)."]}}